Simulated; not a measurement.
{"formula": "K2SrZn2O4", "space_group": "C2/m", "property": "phonon spectrum", "method": {"name": "harmonic phonons by finite displacements in r²SCAN", "program": "The DFT code for the forces and phonopy 4.13 for the interpolation, with our own scripts for the force constants and sums", "known_error": "In our tests of r²SCAN on insulators without moments, the highest optical frequency at Γ, without any longitudinal shift, was typically 1.3% from the measured one (91 crystals) and the entropy at 298 K 1.2% (62), with nine in ten within about 6 and 4%, but one soft polar mode was 30% too low."}, "notes": ["The force constants are from frozen waves at 6 distinct wavevectors, on a superlattice that is at least 7 Å across.", "The LO–TO splitting is from Born charges and ε∞ found by perturbation theory with r²SCAN.", "The optical frequencies at Γ are without the shift of the longitudinal modes.", "On a superlattice under 10 Å across the displacements may be off by 5% or more, since it has few of the long waves on which they rest.", "The sums over the modes are given whether or not the crystal survives to each temperature, and leave out anharmonicity and thermal expansion.", "An instability between the calculated wavevectors could be missed, as could a weak one to a uniform strain.", "The Debye temperature is that of a Debye spectrum with the same mean frequency, and can lie far from the usual one, which rests on the sound waves.", "The dispersion's lines are in the reciprocal axes of the conventional cell, and run from Γ up to the wave that doubles the primitive cell. A point with * is interpolated, which is least sure for the lowest branches, and can make a real mode imaginary. At ζ = 0 the longitudinal modes have their shift for that direction. On a superlattice under 10 Å across, a low mode with * can be off by half or more, as one was in our test of HfVGe.", "Wavevectors q are in the reciprocal axes of the conventional cell.", "The remaining notes are on the crystal's structure and ground state.", "The gap of an oxide of Zn, Cd, In or tetravalent Sn in r²SCAN is often half the real one."], "values": {"has_imaginary_modes": false, "highest_frequency_cm-1": 619, "optical_frequencies_at_gamma_cm-1": [81, 92, 103, 105, 115, 133, 134, 140, 162, 183, 190, 204, 205, 258, 269, 283, 294, 307, 315, 365, 512, 525, 541, 560], "highest_longitudinal_frequency_at_gamma_cm-1": 619, "frequencies_at_zone_boundary_cm-1": {"q = (1, 0, 1/2)": [38, 53, 71, 88, 94, 97, 104, 110, 128, 133, 142, 159, 172, 191, 199, 218, 259, 259, 283, 295, 314, 382, 391, 514, 536, 545, 562], "q = (0, 0, 1/2)": [44, 65, 69, 79, 99, 108, 110, 114, 117, 142, 150, 161, 173, 187, 190, 216, 252, 272, 285, 298, 307, 338, 351, 527, 548, 567, 609], "q = (1, 0, 0)": [78, 78, 84, 93, 96, 97, 108, 112, 126, 130, 142, 150, 162, 189, 194, 222, 253, 287, 295, 298, 306, 318, 379, 519, 540, 566, 584], "q = (1/2, 1/2, 0)": [80, 91, 99, 102, 108, 111, 126, 138, 145, 154, 161, 174, 189, 200, 225, 241, 247, 275, 288, 308, 318, 342, 390, 512, 521, 534, 548], "q = (1/2, 1/2, 1/2)": [82, 96, 99, 103, 107, 114, 121, 130, 151, 158, 169, 172, 178, 199, 230, 246, 248, 277, 279, 304, 315, 357, 386, 511, 524, 534, 545]}, "dispersion_cm-1": {"(ζ, 0, 0)": {"ζ = 0": [0, 0, 0, 91, 92, 103, 105, 120, 133, 134, 140, 162, 190, 191, 204, 221, 258, 269, 283, 295, 315, 331, 365, 524, 541, 560, 602], "ζ = 1/2*": [51, 52, 79, 88, 92, 94, 109, 109, 122, 136, 146, 151, 182, 190, 198, 221, 255, 277, 289, 298, 311, 312, 381, 525, 544, 550, 599], "ζ = 1": [78, 78, 84, 93, 96, 97, 108, 112, 126, 130, 142, 150, 162, 189, 194, 222, 253, 287, 295, 298, 306, 318, 379, 519, 540, 566, 584]}, "(0, ζ, 0)": {"ζ = 0": [0, 0, 0, 81, 92, 104, 105, 115, 134, 135, 140, 162, 183, 204, 205, 258, 259, 269, 294, 307, 315, 365, 434, 512, 525, 541, 560], "ζ = 1/2*": [82, 99, 99, 102, 105, 107, 122, 142, 147, 156, 168, 171, 174, 210, 221, 246, 253, 276, 282, 306, 315, 342, 398, 515, 516, 536, 546], "ζ = 1": [78, 78, 84, 93, 96, 97, 108, 112, 126, 130, 142, 150, 162, 189, 194, 222, 253, 287, 295, 298, 306, 318, 379, 519, 540, 566, 584]}, "(0, 0, ζ)": {"ζ = 0": [0, 0, 0, 92, 94, 103, 105, 116, 133, 134, 140, 162, 183, 191, 204, 216, 258, 269, 283, 305, 315, 330, 365, 524, 541, 560, 616], "ζ = 1/4*": [23, 38, 67, 86, 95, 103, 108, 113, 123, 128, 146, 169, 181, 190, 196, 214, 255, 271, 290, 296, 312, 332, 359, 524, 548, 560, 613], "ζ = 1/2": [44, 65, 69, 79, 99, 108, 110, 114, 117, 142, 150, 161, 173, 187, 190, 216, 252, 272, 285, 298, 307, 338, 351, 527, 548, 567, 609]}}, "density_of_states": {"bin_width_cm-1": 40, "percent_of_modes": [0, 6, 20, 15, 10, 7, 10, 10, 5, 3, 0, 0, 3, 10, 2, 0]}, "mean_frequency_cm-1": 241, "mean_frequency_by_element_cm-1": {"K": 130, "Sr": 152, "Zn": 173, "O": 354}, "debye_temperature_of_the_mean_frequency_K": 463, "widest_gap_cm-1": 77, "branch_groups": [{"branches": 23, "range_cm-1": [0, 434], "kinetic_energy_percent": {"O": 37, "K": 26, "Zn": 24, "Sr": 13}}, {"branches": 4, "range_cm-1": [511, 619], "kinetic_energy_percent": {"O": 88, "Zn": 12}}], "zero_point_energy_meV_per_atom": 44.9, "vibrational_free_energy_meV_per_atom": {"50 K": 45, "100 K": 42, "200 K": 27, "298 K": 3, "600 K": -112, "1000 K": -322}, "vibrational_entropy_J_per_K_mol_atoms": {"50 K": 2.5, "100 K": 8.6, "200 K": 19.6, "298 K": 27.8, "600 K": 43.9, "1000 K": 56.4}, "isochoric_heat_capacity_J_per_K_mol_atoms": {"50 K": 5.5, "100 K": 12.4, "200 K": 19.1, "298 K": 21.7, "600 K": 24.0, "1000 K": 24.6}, "isochoric_specific_heat_at_298_K_J_per_g_K": 0.543, "mean_on_site_force_constant_N_per_m": {"K": 44, "Sr": 143, "Zn": 176, "O": 135}, "rms_displacement_along_one_axis_at_298_K_Å": {"K": 0.127, "Sr": 0.086, "Zn": 0.098, "O": 0.096}, "rms_displacement_along_one_axis_at_0_K_Å": {"K": 0.061, "Sr": 0.04, "Zn": 0.046, "O": 0.061}, "rms_displacement_by_axis_at_298_K_Å": {"K": {"a": 0.11, "b": 0.118, "c": 0.126}, "Sr": {"a": 0.1, "b": 0.075, "c": 0.088}, "Zn": {"a": 0.111, "b": 0.1, "c": 0.102}, "O": {"a": 0.104, "b": 0.096, "c": 0.097}}}, "structure": {"cell": {"a": 12.295, "b": 3.605, "c": 9.029, "beta": 130.73}, "sites": [["K", "4i", 0.1657, 0, 0.7724], ["Sr", "2a", 0, 0, 0], ["Zn", "4i", 0.3604, 0, 0.6315], ["O", "4i", 0.2298, 0, 0.3507], ["O", "4i", 0.4461, 0, 0.1374]], "relaxed_in": "r²SCAN", "starting_structure": "a calculated one from the Alexandria database"}, "ground_state": {"method": "r²SCAN", "program": "dft", "energy_above_hull_meV_per_atom": 9, "magnetic_order": "none"}, "notes_on_the_results": {"notes": ["The zone's boundary is listed only where a wave doubles the cell. The softest mode there has 44% of its kinetic energy on Zn, 33% on Sr and 21% on O."]}, "run_times": {"this_property": ["r²SCAN single point, 21 runs (9 atoms, 192 k-points): 19 to 50 s each on 4 vCPUs (Intel Xeon), summing to 12 min.", "r²SCAN single point, 60 runs (18 atoms, 96 k-points): 7 to 31 s each on 16 vCPUs, summing to 18 min.", "r²SCAN DFPT permittivity and Born charges with their ground state (9 atoms, 108 k-points, further k-points of its own for the field's response): 28 s on 4 vCPUs (Intel Xeon 6975P-C).", "phonopy, phonon spectrum and thermal properties from given force constants (9 atoms): 3 s on 4 vCPUs (AMD EPYC).", "phonopy, phonon density of states from given force constants (9 atoms): 3 s on 4 vCPUs (AMD EPYC).", "phonopy, phonon dispersion from given force constants (9 atoms): 2 s on 4 vCPUs (AMD EPYC).", "Together these used 5.7 vCPU-hours."]}}